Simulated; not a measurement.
{"material": "amorphous SiO₂/largely crystalline HfO₂ with an oxide layer of 75% Be and 25% Tb", "family": "dipole layers between amorphous silica and largely crystalline hafnia", "design": {"dopant": "Be", "codopant": "Tb", "share": 25}, "added_cations_1e14_per_cm2": {"Be": 5.44, "Tb": 1.81}, "method": "Learned potentials made this structure. NEP89 quenched the two films, and PET-MAD relaxed them, and then, with every mass set to 25 u, melted the middle of the stack at 5000 K, held it at 3200 K for 4.5 ps, cooled it to 1400 K in 9 ps and then to 100 K, and relaxed it. r²SCAN in our DFT code at 500 eV (PAW, Γ point, dipole correction) then relaxed it for up to 12 steps, towards 0.12 eV/Å. Atoms tagged 0 stayed where the potentials put them, and those tagged 2 moved as one body. The undoped stacks' and crystalline oxides' values were calculated beforehand in our DFT code, with the same PAW files. A threshold shift is the vacuum step of a blank, which is the same stack with a layer of HfO₂, less this stack's. The learned potential is poor for open 4f shells, so it melted Y in place of Tb, and only the DFT relaxation tells the two apart. There Tb is trivalent, with its 4f electrons held in the core, so their levels are left out of the gap.", "check_against_measurements": "This method missed its check: for six elements, differences between mean shifts were 0.32 V off, where 0.25 was allowed and predicting no change gives 0.44. That supports a large change's direction, and not its size. The other quantities are unchecked. No measured shift was compared for Be. No measured shift was compared for Tb.", "limits": "There is no silicon channel, gate metal or fixed charge, and the layer was put at the interface by hand. The potentials have no explicit long-range electrostatics. PET-MAD's energies favour large dipoles more than r²SCAN's do, so it probably exaggerates differences between layers. The slab's free faces can set its gap. The melt's height is fixed by an assumed volume for each oxide, which the added thickness mostly repeats.", "note": "This is one small glass. Its step scatters from glass to glass by 0.6 to 1.2 V, depending on the layer, so only the mean of many is a prediction. A state's shares are as our DFT code divides it among the atoms, and another division would give other shares.", "caution": "Some of these results are doubtful; see the notes after them.", "zero_of_the_shifts": "The blank only adds HfO₂ to HfO₂, which should shift nothing, yet its vacuum step lies 0.26 ± 0.05 V from that of the stack with no layer, for an unknown cause. So the zero of these shifts is unsure by about that much, and those from the blank were mostly more negative than the measured ones. This layer's mean shift is negative from the blank and positive from the stack with no layer, so the calculation doesn't show which way it moves a threshold.", "threshold_shift_of_all_cells_V": {"mean": -0.131, "standard_error": 0.073, "cells": 128, "mean_from_the_stack_with_no_layer": 0.133}, "r2SCAN": {"vacuum_step_hafnia_less_silica_eV": -2.051, "slab_gap_eV": 3.813, "highest_filled_state_shares": {"O": 0.94, "Si": 0.04, "Hf": 0.0, "Be": 0.02, "Tb": 0.0}, "lowest_empty_state_shares": {"O": 0.4, "Si": 0.0, "Hf": 0.6, "Be": 0.0, "Tb": 0.0}, "threshold_shift_V": 0.462, "largest_force_left_eV_per_angstrom": 0.072, "dopants": {"Be": {"effective_coordination_number": 3.33, "oxygen_bond_angstrom": 1.607, "share_of_its_oxygens_on_Si": 0.67, "share_of_its_oxygens_on_Hf": 0.33}, "Tb": {"effective_coordination_number": 4.95, "oxygen_bond_angstrom": 2.246, "share_of_its_oxygens_on_Si": 0.5, "share_of_its_oxygens_on_Hf": 0.75}}, "Si_O_Si_bridges": 40, "oxygens_on_one_Si": 16, "O_O_bonds": 0}, "structure_from_the_learned_potentials": {"cell_angstrom": [10.5, 10.5, 28.0], "elements": "O Si O O Si O O O O O O O Si Si O O Si Si O O Si O O O O O O Si Si O Si Si O Si Si Si O Si O O O Si Si O O O O O Si Si O O Si Si O O O O O O Si O O O O Si O O O O Si O O O O Hf O O Hf O O O O O O O Hf O O O O O O Hf O O O O Hf O O O Hf Hf O O Hf Hf O O O O O O O O Hf O Hf O Hf Hf O Hf O Hf O Hf O Hf Hf O Hf O O Hf O Hf Hf O O Hf O Hf O Be Tb O Be O Tb Be Be O O Be Be O O O O", "tags": "11101010001001110000010010011111101100010101111100010010000101001011001012222211221111222121212211221211112221111112122212222121211121212221121111111111111111111", "positions_angstrom": [[2.296, 5.045, 10.429], [1.917, 8.043, 12.253], [1.857, 2.398, 12.676], [10.174, 3.996, 5.379], [5.744, 2.099, 14.213], [6.128, 1.006, 5.857], [9.596, 2.822, 13.666], [4.032, 7.667, 8.48], [0.287, 7.834, 7.695], [8.171, 8.088, 8.044], [7.029, 8.875, 13.524], [9.475, 1.37, 5.77], [5.433, 10.312, 6.751], [3.176, 3.965, 9.65], [9.579, 8.6, 10.057], [0.282, 8.371, 12.304], [9.619, 8.668, 8.445], [2.504, 10.096, 7.013], [2.319, 4.42, 5.758], [2.261, 8.677, 6.211], [0.765, 8.012, 6.15], [6.805, 6.773, 10.113], [1.303, 0.606, 6.64], [10.314, 9.224, 5.54], [8.558, 6.759, 11.94], [5.412, 8.695, 6.434], [7.575, 3.194, 5.681], [1.193, 5.437, 11.514], [6.328, 7.518, 14.006], [4.577, 4.013, 10.483], [7.12, 6.048, 11.527], [8.814, 2.152, 14.907], [9.952, 3.751, 9.882], [4.936, 7.294, 7.176], [5.761, 3.234, 11.21], [1.874, 1.72, 11.172], [6.409, 2.52, 7.983], [6.594, 1.3, 9.044], [6.242, 6.45, 7.623], [2.41, 2.563, 9.866], [8.523, 5.543, 8.603], [9.823, 7.551, 11.259], [10.264, 0.127, 6.424], [8.063, 1.496, 9.718], [0.195, 1.692, 11.106], [2.663, 8.849, 13.424], [7.295, 6.903, 15.236], [6.136, 6.445, 12.778], [9.132, 2.937, 6.088], [0.816, 5.0, 6.011], [6.099, 10.469, 8.234], [2.513, 8.182, 10.742], [6.217, 2.586, 6.358], [9.75, 4.507, 8.477], [0.403, 4.351, 12.399], [9.269, 3.171, 7.692], [0.504, 5.069, 7.609], [4.152, 6.164, 6.3], [0.719, 6.55, 5.447], [4.686, 9.578, 10.217], [3.755, 4.588, 6.53], [2.963, 0.57, 11.307], [2.544, 9.824, 8.605], [3.454, 4.271, 8.094], [0.194, 6.353, 10.632], [7.463, 6.754, 8.616], [4.703, 0.833, 14.373], [9.539, 0.726, 15.225], [3.888, 0.28, 6.61], [4.923, 3.544, 6.032], [3.463, 8.799, 9.547], [9.679, 10.195, 7.887], [4.139, 7.715, 18.863], [2.802, 2.43, 20.601], [0.076, 2.421, 20.796], [4.206, 7.671, 21.091], [2.834, 0.673, 22.552], [8.086, 0.673, 22.552], [0.164, 4.289, 16.762], [8.799, 3.029, 16.313], [0.07, 5.918, 20.8], [8.08, 4.172, 22.567], [9.953, 7.716, 15.231], [6.781, 4.493, 18.076], [3.35, 2.645, 16.886], [1.902, 6.43, 12.643], [9.453, 4.168, 21.091], [2.83, 4.17, 22.562], [0.395, 0.666, 22.611], [4.419, 5.854, 17.012], [2.793, 5.916, 20.604], [9.241, 6.007, 16.992], [8.043, 5.916, 20.606], [8.024, 5.898, 18.574], [8.052, 2.432, 20.606], [0.076, 9.416, 20.792], [8.694, 0.739, 18.839], [6.933, 9.332, 16.774], [1.543, 2.421, 22.183], [8.082, 7.669, 22.556], [3.995, 4.111, 18.97], [5.641, 7.676, 22.621], [5.374, 7.74, 17.017], [0.583, 0.385, 16.616], [0.628, 2.317, 17.27], [9.247, 4.149, 18.916], [4.206, 4.172, 21.091], [6.794, 2.424, 22.188], [5.322, 9.42, 20.799], [4.146, 9.344, 16.852], [1.1, 3.776, 15.06], [7.283, 1.707, 14.509], [9.31, 7.706, 18.961], [1.63, 9.088, 16.673], [1.517, 4.402, 18.309], [0.391, 7.669, 22.616], [5.091, 3.681, 17.216], [5.646, 0.672, 22.614], [9.458, 7.667, 21.088], [5.639, 4.172, 22.62], [8.044, 9.326, 18.438], [4.212, 0.674, 21.087], [2.83, 7.669, 22.558], [6.79, 5.921, 22.191], [5.327, 2.425, 20.798], [7.98, 2.57, 18.333], [5.319, 5.924, 20.805], [2.842, 9.434, 18.473], [2.8, 9.419, 20.603], [2.882, 5.908, 18.425], [0.211, 7.688, 17.318], [1.251, 6.174, 16.332], [1.542, 9.416, 22.183], [3.797, 0.702, 19.007], [8.052, 9.419, 20.604], [2.339, 2.31, 18.541], [0.388, 4.168, 22.617], [9.463, 0.668, 21.086], [6.792, 9.421, 22.185], [6.23, 2.099, 17.65], [9.603, 9.453, 17.144], [1.538, 5.916, 22.187], [6.799, 7.491, 18.448], [3.569, 9.732, 14.923], [1.624, 7.537, 18.713], [10.466, 4.21, 13.939], [2.828, 2.609, 14.662], [4.98, 7.941, 14.879], [0.396, 6.479, 15.002], [5.523, 2.656, 12.699], [8.373, 9.308, 15.083], [9.452, 2.259, 10.044], [4.353, 0.427, 10.743], [9.806, 5.382, 14.688], [1.377, 0.399, 18.513], [8.807, 6.393, 15.398], [0.228, 2.727, 12.406], [2.109, 0.639, 15.265], [6.954, 4.38, 11.337], [5.594, 1.679, 10.38], [5.144, 3.297, 15.135]]}, "structure_after_r2SCAN": {"cell_angstrom": [10.5, 10.5, 28.0], "elements": "O Si O O Si O O O O O O O Si Si O O Si Si O O Si O O O O O O Si Si O Si Si O Si Si Si O Si O O O Si Si O O O O O Si Si O O Si Si O O O O O O Si O O O O Si O O O O Si O O O O Hf O O Hf O O O O O O O Hf O O O O O O Hf O O O O Hf O O O Hf Hf O O Hf Hf O O O O O O O O Hf O Hf O Hf Hf O Hf O Hf O Hf O Hf Hf O Hf O O Hf O Hf Hf O O Hf O Hf O Be Tb O Be O Tb Be Be O O Be Be O O O O", "tags": "11101010001001110000010010011111101100010101111100010010000101001011001012222211221111222121212211221211112221111112122212222121211121212221121111111111111111111", "positions_angstrom": [[2.405, 5.127, 10.434], [1.898, 8.114, 12.214], [1.895, 2.421, 12.525], [10.174, 3.996, 5.379], [5.914, 2.048, 14.107], [6.128, 1.006, 5.857], [9.654, 2.892, 13.451], [4.032, 7.667, 8.48], [0.287, 7.834, 7.695], [8.171, 8.088, 8.044], [7.224, 8.848, 13.253], [9.475, 1.37, 5.77], [5.433, 10.312, 6.751], [3.207, 3.991, 9.642], [9.548, 8.637, 10.051], [0.267, 8.447, 12.243], [9.619, 8.668, 8.445], [2.504, 10.096, 7.013], [2.319, 4.42, 5.758], [2.261, 8.677, 6.211], [0.765, 8.012, 6.15], [6.812, 6.772, 10.108], [1.303, 0.606, 6.64], [10.314, 9.224, 5.54], [8.634, 6.673, 11.867], [5.412, 8.695, 6.434], [7.575, 3.194, 5.681], [1.239, 5.51, 11.44], [6.485, 7.559, 13.842], [4.608, 4.006, 10.468], [7.181, 5.988, 11.47], [8.958, 2.194, 14.712], [9.942, 3.761, 9.88], [4.936, 7.294, 7.176], [5.803, 3.207, 11.143], [1.884, 1.702, 11.054], [6.409, 2.52, 7.983], [6.594, 1.3, 9.044], [6.242, 6.45, 7.623], [2.413, 2.604, 9.795], [8.523, 5.543, 8.603], [9.837, 7.569, 11.209], [10.264, 0.127, 6.424], [8.055, 1.508, 9.724], [0.212, 1.664, 10.987], [2.685, 8.897, 13.355], [7.474, 7.0, 15.095], [6.219, 6.383, 12.732], [9.132, 2.937, 6.088], [0.816, 5.0, 6.011], [6.099, 10.469, 8.234], [2.515, 8.169, 10.72], [6.217, 2.586, 6.358], [9.75, 4.507, 8.477], [0.482, 4.374, 12.244], [9.269, 3.171, 7.692], [0.504, 5.069, 7.609], [4.152, 6.164, 6.3], [0.719, 6.55, 5.447], [4.708, 9.541, 10.219], [3.755, 4.588, 6.53], [2.957, 0.545, 11.195], [2.544, 9.824, 8.605], [3.454, 4.271, 8.094], [0.273, 6.438, 10.541], [7.463, 6.754, 8.616], [4.848, 0.834, 14.306], [9.772, 0.824, 15.014], [3.888, 0.28, 6.61], [4.923, 3.544, 6.032], [3.471, 8.798, 9.535], [9.679, 10.195, 7.887], [4.444, 7.813, 18.653], [3.103, 2.539, 20.35], [0.377, 2.53, 20.544], [4.507, 7.78, 20.84], [3.135, 0.782, 22.301], [8.387, 0.782, 22.301], [0.395, 4.405, 16.527], [8.973, 3.095, 16.088], [0.371, 6.027, 20.549], [8.381, 4.281, 22.315], [10.154, 7.775, 14.933], [7.065, 4.587, 17.839], [3.576, 2.77, 16.656], [1.802, 6.503, 12.68], [9.754, 4.277, 20.84], [3.131, 4.279, 22.31], [0.696, 0.775, 22.359], [4.727, 5.95, 16.798], [3.094, 6.024, 20.352], [9.506, 6.125, 16.757], [8.344, 6.025, 20.354], [8.297, 6.0, 18.332], [8.354, 2.541, 20.354], [0.378, 9.525, 20.541], [9.029, 0.836, 18.575], [7.25, 9.432, 16.525], [1.845, 2.53, 21.932], [8.384, 7.778, 22.305], [4.272, 4.202, 18.743], [5.942, 7.785, 22.37], [5.683, 7.846, 16.788], [0.808, 0.533, 16.391], [0.812, 2.432, 17.126], [9.54, 4.268, 18.668], [4.507, 4.281, 20.839], [7.096, 2.533, 21.937], [5.624, 9.53, 20.548], [4.47, 9.458, 16.685], [1.237, 3.77, 14.84], [7.463, 1.628, 14.321], [9.639, 7.8, 18.701], [1.967, 9.215, 16.322], [1.806, 4.553, 18.017], [0.692, 7.778, 22.364], [5.378, 3.737, 17.02], [5.947, 0.781, 22.362], [9.759, 7.776, 20.837], [5.94, 4.281, 22.368], [8.374, 9.416, 18.17], [4.513, 0.783, 20.836], [3.132, 7.778, 22.307], [7.091, 6.03, 21.94], [5.628, 2.534, 20.547], [8.267, 2.667, 18.108], [5.62, 6.033, 20.553], [3.144, 9.548, 18.237], [3.102, 9.528, 20.351], [3.21, 6.009, 18.194], [0.512, 7.76, 16.979], [1.476, 6.255, 15.948], [1.844, 9.525, 21.932], [4.078, 0.815, 18.766], [8.354, 9.528, 20.352], [2.585, 2.425, 18.304], [0.69, 4.277, 22.366], [9.764, 0.777, 20.834], [7.094, 9.53, 21.934], [6.498, 2.167, 17.508], [9.916, 9.523, 16.86], [1.84, 6.025, 21.936], [7.106, 7.611, 18.228], [3.613, 9.764, 14.85], [1.94, 7.64, 18.366], [10.568, 4.227, 13.763], [3.058, 2.726, 14.394], [5.155, 8.032, 14.7], [0.613, 6.529, 14.6], [5.546, 2.63, 12.626], [8.613, 9.395, 14.764], [9.453, 2.258, 9.994], [4.371, 0.404, 10.697], [9.96, 5.434, 14.473], [1.668, 0.484, 18.25], [9.027, 6.492, 15.182], [0.277, 2.762, 12.237], [2.278, 0.816, 15.043], [7.012, 4.33, 11.258], [5.577, 1.658, 10.342], [5.466, 3.322, 15.003]]}, "notes_on_the_results": {"known_limit": "Where our DFT code holds a lanthanide's 4f shell in the core, it uses pslibrary's PAW files with an added f projector. That projector was set by agreement with VASP, so a repeat in VASP isn't wholly independent. "}, "run_times": ["melt and quench of 2 cells with the learned potential PET-MAD, 64 runs (161 atoms): 2,638 to 6,477 s each on 4 vCPUs (AMD EPYC, Intel Xeon).", "r²SCAN relaxation in our DFT code, 128 runs (161 atoms): 132 to 972 s each on 16 vCPUs (AMD EPYC, Intel Xeon).", "HSE06 single point in our DFT code, 4 runs (161 atoms): 801 to 875 s each on 16 vCPUs (AMD EPYC, Intel Xeon)."]}